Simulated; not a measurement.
{"material": "amorphous La₂Hf₂O₇", "defect": "Zr in place of Hf", "method": "These results are calculated by density functional theory, in the hybrid HSE06 unless a key names another functional. The film is modelled by 6 periodic cells, with no surface, which were chosen from 8 for a low energy and a wide gap. First the learned potential PET-MAD-S 1.6 quenched them from the melt at about 80 K/ps, with springs to keep hot anions from pairing. r²SCAN then aged each by keeping whichever of over 100 local disturbances lowered it, and r²SCAN+rVV10 relaxed it to zero stress. Plain r²SCAN then relaxed its atoms once more. Each site is a random Hf atom of a cell. The film only relaxes about the defect, and isn't melted or annealed with it, so an impurity that was there during growth may be bonded otherwise. Our plane-wave PAW DFT code relaxed each charge at fixed volume and spin, first in r²SCAN (500 eV) from distorted starts and from the neighbouring charges' structures, and then in HSE06 (450 eV) from the best of those, at Γ. Spin–orbit coupling and zero-point motion are left out. Charged cells have Kumagai and Oba's correction, and vertical levels that of Gake et al., both in our own code, with the film's dielectric constants from perturbation theory in r²SCAN, at Γ in one to three of its cells.", "known_error": "In our tests, mostly on vacancies, H and main-group guests in oxides and nitrides, a site's thermodynamic level in HSE06 moved by 0.05 eV in VASP at the same structures (root mean square), by 0.2 in a cell four times as large, and by 0.2 with 60% more starts, which moved a mean of six sites by 0.1. Most hardly moved, and a few by 1 eV or more. Those starts moved HSE06's vertical levels by 0.4 eV, and formation energies in both HSE06 and r²SCAN by 0.2, apart from two sites in Si₃N₄. Where we compared them, HSE06's gaps of such cells lay from about 1.5 eV under measured ones (SiO₂ and AlN) to about 1 over (Nb₂O₅), so whether a level near an edge is in a real film's gap isn't settled.", "check_against_measurements": "In HSE06, eleven vertical levels in amorphous oxides were 0.9 eV from measured absorption, photoemission and detrapping energies (root mean square), which misses our bar of 0.6, though an absorption also has the attraction that these leave out. The error in a change was 1.2 eV, against 2.1 for predicting none. HSE06's thermodynamic levels in two silicate glasses failed against redox potentials in melts: under 80% of pairs were in order, and changes were worse than predicting none. A melt compensates each charge and these cells don't, and the errors follow the defect's charge, by about 1 eV for each unit.", "definitions": "A level is the Fermi level at which two relaxed charges are equal in energy, whatever barrier lies between them. A vertical level keeps the atoms of its first charge, and has no attraction between electron and hole. Each method's edges are its own highest filled and lowest empty levels of the same cell with nothing added. They can be tail states, and they and the film's own traps can lie on the miscoordinated atoms that a fast quench leaves. U is the level at which a charge gains an electron less that at which it loses one. It is given only at sites where every carrier is on or beside the defect, and the spin on the Zr changes in both steps with no bond between anions made or broken, so its mean needn't be the difference of the mean levels. A carrier counts as spread if under about half of it lies in a sphere of 15 atoms' volume. So small a cell can't hold a shallow, hydrogen-like state. A state with no unpaired electron is spin-restricted. Each method has its own state of each charge, which is the lowest that it found, except that one with a spread carrier has to be 0.7 eV lower to count, and one with a carrier trapped elsewhere 0.5 eV. Charges that weren't tried can be lower, as the film itself can trap further carriers. A bond is any contact within 0.45 Å of the covalent radii's sum that no third atom bridges at over 80°. Formation energies have the Fermi level at the method's own valence edge, and exchange atoms with ω-Zr and hcp Hf. They leave out what the glass itself gained, where undoing the defect shows a gain. If the Zr held all the change, its formal valence would be the charge plus 4.", "charges_tried": ["+1", "0", "−1"], "sites": 6, "levels": [{"charges": "+1/0", "above_valence_edge_in_hse06_ev": {"mean": 0.76, "standard_deviation": 0.08, "sites": 6}, "below_conduction_edge_in_hse06_ev": {"mean": 4.57, "standard_deviation": 0.1, "sites": 6}, "above_valence_edge_by_site_in_hse06_ev": [0.8, 0.62, 0.8, 0.75, 0.74, 0.85], "above_valence_edge_where_all_carriers_are_on_or_beside_the_defect_in_hse06_ev": {"mean": 0.75, "sites": 1}, "above_valence_edge_in_r2scan_ev": {"mean": 0.13, "standard_deviation": 0.05, "sites": 6}, "notes_on_hse06": ["At 5 of the 6 sites a carrier lies mainly on the film's atoms beyond the defect's first neighbours at charge +1, in a trap that the film has anyway or that the defect made.", "At 1 of the 6 sites the spin changes on the atoms beside the Zr, and hardly on the Zr itself."]}, {"charges": "0/−1", "above_valence_edge_in_hse06_ev": {"mean": 4.83, "standard_deviation": 0.23, "sites": 6}, "below_conduction_edge_in_hse06_ev": {"mean": 0.5, "standard_deviation": 0.27, "sites": 6}, "above_valence_edge_by_site_in_hse06_ev": [5.21, 4.8, 4.53, 4.73, 4.92, 4.77], "above_valence_edge_in_r2scan_ev": {"mean": 3.99, "standard_deviation": 0.22, "sites": 6}}], "vertical_levels": [{"from_charge": "+1", "to_charge": "0", "above_valence_edge_in_hse06_ev": {"mean": 2.63, "sites": 1}, "below_conduction_edge_in_hse06_ev": {"mean": 2.77, "sites": 1}, "above_valence_edge_by_site_in_hse06_ev": [null, null, null, 2.63, null, null], "notes_on_hse06": ["At 5 of the 6 sites there is no value, as a carrier lay away from the defect, the orbital nearest the gap wasn't the defect's, the changed state wasn't found on it, or a calculation failed. The mean leaves such sites out."]}, {"from_charge": "−1", "to_charge": "0", "above_valence_edge_in_hse06_ev": {"mean": 3.5, "standard_deviation": 0.23, "sites": 6}, "below_conduction_edge_in_hse06_ev": {"mean": 1.83, "standard_deviation": 0.27, "sites": 6}, "above_valence_edge_by_site_in_hse06_ev": [3.73, 3.59, 3.34, 3.26, 3.79, 3.31]}], "states_in_hse06": [{"charge": "+1", "sites_by_where_its_carriers_lie": {"some trapped elsewhere in the film": 5, "on or beside the defect": 1}, "sites_where_it_is_the_lowest_of_the_charges_tried_somewhere_in_the_gap": 6, "sites_by_unpaired_electrons": {"1": 6}, "sites_by_element_with_most_spin": {"O": 6}, "the_guests_spin_and_bonds_are_of": "the 1 of these sites with no carrier elsewhere", "spin_on_the_added_Zr_where_the_state_has_unpaired_electrons": {"mean": -0.01, "sites": 1}, "bonds_of_the_added_Zr": {"O": {"mean_number": 6.0, "mean_length_angstrom": 2.08}}, "formation_energy_in_r2scan_ev": {"mean": 0.1, "standard_deviation": 0.04, "sites": 6}}, {"charge": "0", "sites_where_it_is_the_lowest_of_the_charges_tried_somewhere_in_the_gap": 6, "sites_by_unpaired_electrons": {"0": 6}, "bonds_of_the_added_Zr": {"O": {"mean_number": 6.0, "mean_length_angstrom": 2.1}}, "formation_energy_in_r2scan_ev": {"mean": 0.23, "standard_deviation": 0.04, "sites": 6}}, {"charge": "−1", "sites_by_where_its_carriers_lie": {"on or beside the defect": 6}, "sites_where_it_is_the_lowest_of_the_charges_tried_somewhere_in_the_gap": 6, "sites_by_unpaired_electrons": {"1": 6}, "sites_by_element_with_most_spin": {"Zr": 5, "Hf": 1}, "spin_on_the_added_Zr_where_the_state_has_unpaired_electrons": {"mean": 0.35, "standard_deviation": 0.1, "sites": 6}, "bonds_of_the_added_Zr": {"O": {"mean_number": 6.0, "mean_length_angstrom": 2.15}}, "formation_energy_in_r2scan_ev": {"mean": 4.22, "standard_deviation": 0.22, "sites": 6}}], "film": {"cells": 6, "atoms_in_a_cell": {"Hf": 20, "La": 20, "O": 70}, "atoms_of_all_its_cells_by_number_of_bonds_in_r2scan": {"Hf": {"5": 11, "6": 97, "7": 12}, "La": {"5": 4, "6": 22, "7": 49, "8": 41, "9": 4}, "O": {"2": 1, "3": 117, "4": 283, "5": 19}}, "density_in_r2scan_rvv10_g_per_cm3": 7.65, "static_dielectric_constant_in_r2scan": 21.95, "electronic_dielectric_constant_in_r2scan": 4.19, "gap_in_hse06_ev": 5.33, "gap_in_r2scan_ev": 4.24, "cells_found_to_trap_one_hole_stably_with_nothing_added_in_hse06": "6 of 6", "level_of_that_hole_above_valence_edge_in_hse06_ev": {"mean": 0.78, "standard_deviation": 0.09, "sites": 6}, "cells_found_to_trap_one_electron_stably_with_nothing_added_in_hse06": "6 of 6", "level_of_that_electron_above_valence_edge_in_hse06_ev": {"mean": 4.6, "standard_deviation": 0.2, "sites": 6}}, "run_times": ["a batch of r²SCAN relaxations in our DFT code, 61 runs (110 atoms): 16 to 846 s each on 16 vCPUs (AMD EPYC, Intel Xeon).", "a batch of HSE06 relaxations in our DFT code, 33 runs (110 atoms): 37 to 1,577 s each on 16 vCPUs (AMD EPYC).", "a batch of HSE06 single points in our DFT code, 6 runs (110 atoms): 50 to 109 s each on 16 vCPUs (AMD EPYC)."]}